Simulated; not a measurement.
{"material": "amorphous SiO₂/largely crystalline HfO₂ with an oxide layer of 75% Ba and 25% Cs", "family": "dipole layers between amorphous silica and largely crystalline hafnia", "design": {"dopant": "Ba", "codopant": "Cs", "share": 25}, "added_cations_1e14_per_cm2": {"Ba": 5.44, "Cs": 1.81}, "method": "Learned potentials made this structure. NEP89 quenched the two films, and PET-MAD relaxed them, and then, with every mass set to 25 u, melted the middle of the stack at 5000 K, held it at 3200 K for 4.5 ps, cooled it to 1400 K in 9 ps and then to 100 K, and relaxed it. r²SCAN at 500 eV (PAW, Γ point, dipole correction) then relaxed it for up to 12 steps, towards 0.12 eV/Å. Atoms tagged 0 stayed where the potentials put them, and those tagged 2 moved as one body. The undoped stacks' and crystalline oxides' values were calculated beforehand in the DFT code, with the same PAW files. A threshold shift is the vacuum step of a blank, which is the same stack with a layer of HfO₂, less this stack's.", "check_against_measurements": "This method missed its check: for six elements, differences between mean shifts were 0.32 V off, where 0.25 was allowed and predicting no change gives 0.44. That supports a large change's direction, and not its size. The other quantities are unchecked. No measured shift was compared for Ba. No measured shift was compared for Cs.", "limits": "There is no silicon channel, gate metal or fixed charge, and the layer was put at the interface by hand. The potentials have no explicit long-range electrostatics. PET-MAD's energies favour large dipoles more than r²SCAN's do, so it probably exaggerates differences between layers. The slab's free faces can set its gap. The melt's height is fixed by an assumed volume for each oxide, which the added thickness mostly repeats.", "note": "This is one small glass. Its step scatters from glass to glass by 0.6 to 1.2 V, depending on the layer, so only the mean of many is a prediction. A state's shares are as the DFT code divides it among the atoms, and another division would give other shares.", "zero_of_the_shifts": "The blank only adds HfO₂ to HfO₂, which should shift nothing, yet its vacuum step lies 0.26 ± 0.05 V from that of the stack with no layer, for an unknown cause. So the zero of these shifts is unsure by about that much, and those from the blank were mostly more negative than the measured ones.", "threshold_shift_of_all_cells_V": {"mean": -1.542, "standard_error": 0.089, "cells": 127, "mean_from_the_stack_with_no_layer": -1.273}, "r2SCAN": {"vacuum_step_hafnia_less_silica_eV": 0.505, "slab_gap_eV": 3.029, "highest_filled_state_shares": {"Si": 0.0, "O": 0.94, "Hf": 0.04, "Ba": 0.01, "Cs": 0.0}, "lowest_empty_state_shares": {"Si": 0.17, "O": 0.7, "Hf": 0.01, "Ba": 0.08, "Cs": 0.05}, "threshold_shift_V": -2.438, "largest_force_left_eV_per_angstrom": 0.079, "dopants": {"Ba": {"effective_coordination_number": 5.22, "oxygen_bond_angstrom": 2.689, "share_of_its_oxygens_on_Si": 0.12, "share_of_its_oxygens_on_Hf": 0.88}, "Cs": {"effective_coordination_number": 4.4, "oxygen_bond_angstrom": 3.059, "share_of_its_oxygens_on_Si": 0.56, "share_of_its_oxygens_on_Hf": 0.44}}, "Si_O_Si_bridges": 47, "oxygens_on_one_Si": 2, "O_O_bonds": 0}, "structure_from_the_learned_potentials": {"cell_angstrom": [10.5, 10.5, 30.0], "elements": "Si O O O O Si Si O O O Si O Si O O Si Si O Si Si O O O O O O O Si O O Si O O O O O O O Si O Si Si O O Si O Si O O O O Si O O O O Si O O O Si O O Si O O Si O O Si Si Si O Hf Hf O O O O O O O O Hf O Hf O O O O O Hf O Hf O Hf O O O O O Hf Hf O O Hf Hf O O O O O Hf Hf O O O O Hf Hf O O O O Hf Hf O O O O Hf Hf O O Hf Hf O Hf Hf O O O Hf O Ba Cs Ba O O O Ba Ba O Ba O O Cs Ba O", "tags": "000001011011011100101010101100101100001101100101011011011110000110100100221222121111112221212121122121112212111222111122122112111222222112212211111111111111111", "positions_angstrom": [[2.89, 8.423, 5.779], [7.888, 6.806, 6.127], [8.286, 2.009, 7.106], [9.665, 8.575, 5.631], [4.387, 8.602, 5.204], [9.33, 1.851, 12.513], [6.776, 9.222, 8.661], [4.139, 3.32, 9.843], [0.482, 5.07, 12.926], [8.072, 8.752, 7.797], [10.407, 8.587, 11.069], [9.643, 4.919, 10.712], [1.938, 3.24, 6.846], [7.372, 10.456, 9.571], [8.48, 6.032, 12.839], [9.22, 6.157, 9.771], [1.843, 8.073, 8.32], [3.144, 2.26, 6.367], [7.912, 7.257, 11.933], [1.388, 6.0, 6.321], [6.233, 2.105, 10.516], [4.971, 0.527, 5.614], [5.762, 10.271, 11.653], [1.742, 9.541, 5.422], [7.838, 6.727, 10.405], [8.966, 5.626, 8.316], [10.286, 7.396, 9.955], [9.497, 4.833, 12.324], [0.643, 9.047, 7.779], [0.4, 2.81, 6.542], [0.444, 1.073, 10.063], [2.182, 4.626, 6.083], [3.966, 8.422, 11.84], [8.863, 3.433, 12.81], [7.006, 9.18, 5.369], [5.868, 2.868, 6.058], [1.496, 6.551, 7.852], [10.315, 5.756, 6.023], [2.575, 7.731, 11.36], [5.899, 8.395, 9.808], [8.16, 8.385, 6.202], [6.895, 0.704, 10.94], [7.986, 1.012, 12.071], [10.125, 0.452, 6.151], [8.85, 5.644, 6.692], [2.033, 1.478, 10.053], [0.329, 9.528, 6.241], [2.381, 8.144, 9.82], [4.987, 1.571, 8.118], [10.191, 1.996, 11.135], [2.665, 6.195, 11.74], [9.874, 1.693, 7.123], [0.15, 10.029, 10.458], [2.565, 3.352, 17.091], [2.157, 7.042, 5.344], [6.457, 7.812, 12.341], [5.492, 8.706, 11.35], [1.91, 3.866, 11.071], [9.027, 8.474, 11.946], [5.635, 9.435, 7.534], [4.702, 1.822, 6.525], [6.578, 3.609, 8.42], [3.113, 8.473, 7.396], [2.057, 4.813, 12.383], [10.076, 1.257, 13.746], [1.97, 3.516, 8.431], [2.533, 3.039, 9.86], [10.328, 1.296, 8.608], [8.047, 4.34, 6.228], [5.483, 2.681, 9.206], [7.188, 3.207, 6.95], [5.518, 9.542, 5.92], [3.513, 2.056, 22.969], [0.012, 0.586, 24.362], [0.862, 6.726, 17.61], [7.009, 2.056, 22.973], [5.258, 4.543, 24.738], [5.264, 6.984, 24.789], [5.356, 3.006, 21.242], [5.265, 9.793, 24.735], [1.688, 2.248, 21.179], [8.818, 9.16, 17.48], [8.788, 2.478, 21.247], [3.702, 2.007, 20.636], [0.278, 4.654, 17.782], [10.329, 6.295, 20.959], [0.01, 4.584, 22.781], [0.007, 7.307, 22.976], [0.018, 9.835, 22.777], [5.171, 0.74, 20.13], [1.765, 9.79, 24.732], [8.95, 9.043, 19.511], [3.51, 4.584, 22.783], [3.092, 5.801, 20.544], [0.011, 2.058, 22.975], [6.835, 6.718, 20.771], [1.836, 7.321, 21.169], [3.511, 7.305, 22.979], [8.759, 4.543, 24.737], [9.797, 6.792, 16.348], [7.015, 7.303, 22.97], [1.632, 3.505, 18.838], [7.945, 7.173, 17.114], [2.732, 1.4, 18.864], [1.765, 1.732, 24.785], [3.514, 0.586, 24.36], [3.644, 1.506, 16.941], [8.757, 6.988, 24.796], [5.516, 8.212, 21.225], [4.613, 10.234, 17.231], [8.584, 5.484, 20.528], [3.517, 9.83, 22.778], [7.011, 5.837, 24.366], [8.759, 3.173, 23.264], [1.18, 4.899, 20.372], [8.031, 0.249, 19.881], [1.805, 8.245, 16.788], [2.747, 6.211, 18.618], [7.01, 0.588, 24.364], [8.76, 8.423, 23.261], [8.801, 7.992, 21.237], [1.758, 4.54, 24.737], [8.765, 9.796, 24.729], [5.137, 5.84, 20.204], [8.884, 3.704, 18.119], [1.76, 8.421, 23.261], [0.164, 10.128, 19.849], [10.437, 2.355, 19.079], [6.362, 7.49, 16.073], [5.259, 1.736, 24.791], [5.26, 3.176, 23.264], [5.264, 8.421, 23.262], [1.755, 6.982, 24.791], [7.012, 9.833, 22.78], [0.006, 5.836, 24.367], [6.923, 1.78, 20.613], [3.44, 3.801, 19.769], [1.762, 3.174, 23.261], [3.508, 5.835, 24.368], [7.728, 5.201, 17.489], [8.759, 1.736, 24.791], [7.012, 4.581, 22.782], [10.404, 1.35, 20.816], [7.31, 7.656, 19.046], [0.534, 0.215, 17.338], [5.646, 3.454, 13.674], [0.862, 3.16, 15.115], [1.199, 8.304, 12.054], [10.327, 7.341, 19.167], [2.851, 4.251, 13.601], [5.161, 4.688, 17.771], [7.058, 0.75, 17.161], [9.059, 2.486, 16.671], [4.028, 8.612, 15.526], [5.259, 2.458, 16.391], [7.205, 2.789, 18.943], [10.264, 8.914, 14.553], [3.922, 9.071, 19.503], [2.386, 0.853, 15.622]]}, "structure_after_r2SCAN": {"cell_angstrom": [10.5, 10.5, 30.0], "elements": "Si O O O O Si Si O O O Si O Si O O Si Si O Si Si O O O O O O O Si O O Si O O O O O O O Si O Si Si O O Si O Si O O O O Si O O O O Si O O O Si O O Si O O Si O O Si Si Si O Hf Hf O O O O O O O O Hf O Hf O O O O O Hf O Hf O Hf O O O O O Hf Hf O O Hf Hf O O O O O Hf Hf O O O O Hf Hf O O O O Hf Hf O O O O Hf Hf O O Hf Hf O Hf Hf O O O Hf O Ba Cs Ba O O O Ba Ba O Ba O O Cs Ba O", "tags": "000001011011011100101010101100101100001101100101011011011110000110100100221222121111112221212121122121112212111222111122122112111222222112212211111111111111111", "positions_angstrom": [[2.89, 8.423, 5.779], [7.888, 6.806, 6.127], [8.286, 2.009, 7.106], [9.665, 8.575, 5.631], [4.387, 8.602, 5.204], [9.392, 1.856, 12.531], [6.776, 9.222, 8.661], [4.153, 3.335, 9.813], [0.537, 5.038, 12.947], [8.072, 8.752, 7.797], [10.437, 8.586, 11.094], [9.704, 4.932, 10.717], [1.938, 3.24, 6.846], [7.376, 10.462, 9.555], [8.547, 6.026, 12.855], [9.251, 6.159, 9.78], [1.843, 8.073, 8.32], [3.144, 2.26, 6.367], [7.97, 7.253, 11.962], [1.388, 6.0, 6.321], [6.233, 2.079, 10.517], [4.971, 0.527, 5.614], [5.831, 10.241, 11.669], [1.742, 9.541, 5.422], [7.878, 6.725, 10.43], [8.966, 5.626, 8.316], [10.299, 7.417, 9.946], [9.557, 4.821, 12.337], [0.643, 9.047, 7.779], [0.4, 2.81, 6.542], [0.469, 1.065, 10.062], [2.182, 4.626, 6.083], [4.004, 8.401, 11.793], [8.885, 3.429, 12.779], [7.006, 9.18, 5.369], [5.868, 2.868, 6.058], [1.496, 6.551, 7.852], [10.315, 5.756, 6.023], [2.606, 7.698, 11.366], [5.93, 8.382, 9.806], [8.16, 8.385, 6.202], [6.938, 0.697, 10.952], [8.046, 1.015, 12.057], [10.125, 0.452, 6.151], [8.85, 5.644, 6.692], [2.059, 1.47, 10.016], [0.329, 9.528, 6.241], [2.399, 8.091, 9.812], [4.987, 1.571, 8.118], [10.243, 1.99, 11.139], [2.705, 6.171, 11.783], [9.874, 1.693, 7.123], [0.192, 10.018, 10.451], [2.919, 3.352, 17.378], [2.157, 7.042, 5.344], [6.495, 7.78, 12.349], [5.536, 8.682, 11.36], [1.953, 3.854, 11.082], [9.071, 8.48, 11.987], [5.635, 9.435, 7.534], [4.702, 1.822, 6.525], [6.578, 3.609, 8.42], [3.113, 8.473, 7.396], [2.103, 4.773, 12.417], [10.152, 1.285, 13.765], [1.97, 3.516, 8.431], [2.551, 3.035, 9.859], [10.328, 1.296, 8.608], [8.047, 4.34, 6.228], [5.495, 2.671, 9.216], [7.188, 3.207, 6.95], [5.518, 9.542, 5.92], [3.91, 1.957, 23.343], [0.41, 0.487, 24.736], [1.219, 6.675, 17.954], [7.406, 1.957, 23.347], [5.655, 4.444, 25.113], [5.661, 6.885, 25.164], [5.754, 2.939, 21.604], [5.662, 9.694, 25.109], [2.091, 2.224, 21.548], [9.145, 9.095, 17.83], [9.166, 2.322, 21.613], [4.085, 2.007, 20.983], [0.638, 4.614, 18.112], [10.721, 6.259, 21.314], [0.407, 4.485, 23.156], [0.404, 7.208, 23.35], [0.415, 9.736, 23.152], [5.498, 0.719, 20.444], [2.162, 9.691, 25.107], [9.238, 8.97, 19.868], [3.907, 4.485, 23.157], [3.481, 5.776, 20.88], [0.408, 1.959, 23.35], [7.227, 6.612, 21.162], [2.232, 7.299, 21.528], [3.908, 7.206, 23.353], [9.156, 4.444, 25.111], [10.175, 6.773, 16.655], [7.412, 7.204, 23.344], [2.013, 3.462, 19.158], [8.326, 7.094, 17.458], [3.068, 1.42, 19.184], [2.162, 1.633, 25.159], [3.911, 0.487, 24.734], [3.934, 1.488, 17.238], [9.154, 6.889, 25.171], [5.906, 8.116, 21.587], [4.864, 10.199, 17.562], [9.002, 5.403, 20.887], [3.914, 9.731, 23.152], [7.408, 5.738, 24.74], [9.156, 3.074, 23.638], [1.58, 4.88, 20.687], [8.186, 0.1, 20.14], [2.119, 8.213, 17.108], [3.155, 6.239, 18.959], [7.407, 0.489, 24.738], [9.158, 8.324, 23.635], [9.179, 7.913, 21.599], [2.156, 4.441, 25.112], [9.162, 9.697, 25.104], [5.542, 5.738, 20.572], [9.281, 3.606, 18.456], [2.157, 8.322, 23.635], [0.429, 10.1, 20.22], [10.817, 2.329, 19.462], [6.738, 7.42, 16.421], [5.656, 1.637, 25.166], [5.657, 3.076, 23.638], [5.661, 8.322, 23.637], [2.152, 6.883, 25.165], [7.409, 9.734, 23.155], [0.403, 5.737, 24.741], [7.294, 1.703, 20.972], [3.825, 3.783, 20.091], [2.159, 3.075, 23.636], [3.905, 5.736, 24.743], [8.142, 5.104, 17.795], [9.156, 1.637, 25.165], [7.409, 4.482, 23.156], [10.828, 1.312, 21.206], [7.688, 7.511, 19.399], [0.871, 0.1, 17.731], [5.735, 3.4, 13.952], [1.122, 3.042, 15.366], [1.235, 8.284, 12.052], [10.695, 7.303, 19.503], [2.916, 4.183, 13.612], [5.592, 4.6, 18.172], [7.358, 0.652, 17.545], [9.477, 2.357, 17.02], [4.38, 8.481, 15.973], [5.574, 2.383, 16.67], [7.599, 2.719, 19.292], [10.552, 8.883, 14.773], [4.287, 9.037, 19.95], [2.64, 0.892, 15.911]]}, "run_times": ["melt and quench of 2 cells with the learned potential PET-MAD, 64 runs (159 atoms): 1,975 to 6,452 s each on 4 vCPUs (AMD EPYC, Intel Xeon).", "r²SCAN relaxation, 127 runs (159 atoms): 155 to 1,009 s each on 16 vCPUs (AMD EPYC, Intel Xeon).", "HSE06 single point, 4 runs (159 atoms): 439 to 896 s each on 16 vCPUs (AMD EPYC, Intel Xeon).", "r²SCAN relaxation (159 atoms): 468 s on 16 vCPUs (AMD EPYC)."]}